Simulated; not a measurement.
{"formula": "Rb2SrThS4", "space_group": "P2/m", "property": "refractive index and optical absorption", "method": {"name": "r²SCAN+rVV10 by independent particles, moved to HSE06's gap, without excitons, local fields, phonons or spin–orbit coupling", "program": "dft", "known_error": "In our tests on 54 crystals with direct gaps over 1.2 eV, it missed the refractive index measured below the gap by 3% on average, while Abbe numbers were about a quarter too high, and absorption near the edge was often only half the measured."}, "notes": ["The onsets share the error of HSE06's gap. In our tests on 150 semiconductors to which it gave 1 to 4 eV, HSE06 missed the measured gap by 0.3 eV on average, and was up to about 1 eV too narrow in ionic ones.", "The remaining notes are on the crystal's structure and ground state.", "The gap in r²SCAN+rVV10 is typically 20 to 30% too narrow, by our tests."], "values": {"refractive_index_at_long_wavelengths": 2.08, "electronic_permittivity": 4.32, "refractive_index_at_589_nm": 2.17, "refractive_index_at_589_nm_by_polarisation": {"at 38° from c": 2.1, "along b": 2.19, "at 20° from a": 2.21}, "birefringence_at_long_wavelengths": 0.094, "birefringence_at_589_nm": 0.114, "abbe_number": 16, "onset_of_direct_absorption_at_1_per_μm_eV": 3.8, "onset_above_band_gap_eV": 0.6, "onset_of_direct_absorption_at_10_per_μm_eV": 4.11, "direct_absorption_at_589_nm_per_μm": 0, "efficiency_of_an_ideal_solar_cell_0.5_μm_thick_by_direct_absorption_percent": 0.9}, "structure": {"cell": {"a": 7.405, "b": 4.277, "c": 7.987, "beta": 107.87}, "sites": [["Rb", "1a", 0, 0, 0], ["Rb", "1e", 0.5, 0.5, 0], ["Sr", "1f", 0, 0.5, 0.5], ["Th", "1g", 0.5, 0, 0.5], ["S", "2m", 0.2556, 0, 0.701], ["S", "2n", 0.2831, 0.5, 0.3007]], "relaxed_in": "r²SCAN+rVV10", "starting_structure": "a calculated one from the Alexandria database"}, "ground_state": {"method": "r²SCAN+rVV10", "program": "dft", "energy_above_hull_meV_per_atom": 1, "magnetic_order": "none"}, "notes_on_the_results": {"notes": ["Every transition is moved up by 0.54 eV, which makes the least direct gap 3.23 eV, as in HSE06. The band gap in HSE06 is 3.20 eV, and without phonons nothing is absorbed between the two.", "The transition across r²SCAN+rVV10's least direct gap, at Γ, is weak: its Kane energy 2|p|²/m is 0.07 eV, as a mean over polarisations. The first transition at that point whose mean Kane energy is 1 eV or more lies 0.76 eV higher.", "Direct absorption that is under 1 per μm, but can still matter in a thick piece, begins at the least direct gap of 3.23 eV.", "Some polarisation reaches 1 per μm at 3.43 eV, and at 4.01 eV all of them do, a spread of 0.58 eV. The first polarisation lies at 53° from a and the last at 25° from c, 80° apart. In between, the strongest absorption falls back to 1.2 per μm, at 3.66 eV.", "Up to 10 eV, the mean ε₂, smoothed by 0.1 eV, has peaks of 6.0 at 5.4 eV and 5.0 at 8.9 eV."]}, "run_times": {"this_property": ["HSE06 single point with band energies (8 atoms, 48 k-points, bands at 6 k-points): 13 s on 16 vCPUs (AMD EPYC).", "r²SCAN+rVV10 single point with independent-particle optics (8 atoms, 72 k-points, 36-point k-mesh for the optics, 92 bands, k·p interpolation between the k-points): 73 s on 4 vCPUs (Intel Xeon).", "r²SCAN+rVV10 single point with independent-particle optics (8 atoms, 72 k-points, 1 k-point for the optics, 36 empty bands): 32 s on 4 vCPUs (Intel Xeon).", "Together these used 10 vCPU-minutes."]}}